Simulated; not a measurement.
{"formula": "GeSe", "space_group": "Pnma", "property": "a dopant's or impurity's charge states, levels and formation energy", "of": {"defect": "interstitial Ru"}, "series": ["Guests between the atoms in GeSe (Pnma)", "Ru between the atoms in different crystals"], "results": {"r²SCAN+rVV10": {"method": {"name": "r²SCAN+rVV10 supercell at one k-point, searched from several starting structures in PBEsol, corrected for its size, and set against HSE06's band edges, with the energies of the states that are stable or nearly so from a larger supercell of 96 atoms at four k-points", "program": "VASP 6.6.1 for the supercells and the alignment of the band edges, and our DFT code for the host's permittivities, gap in HSE06 and competing phases, with our own scripts for the search, the relaxations and the size correction", "known_error": "As it's run here, against 10 measured levels of interstitials (all in Si or Ge), this method was 0.08 eV off on average, or 7% of the gap (18% at worst), where guessing mid-gap is 27% off. Any that it didn't find in the gap (2) count as at its edge. That passed our mark. As it's run here, against 33 measured levels of 4d and 5d metals on a site (21 in Si or Ge), this method was 0.18 eV off on average, or 14% of the gap (35% at worst), and mostly too high, where guessing mid-gap is 26% off. Any that it didn't find in the gap (5) count as at its edge. That passed our mark. The tests of the method as it's run here weren't blind: the calculation, and our rules for which values count, were refined after results on those cases had been seen, though nothing was fitted to them. Formation energies were checked only for 8 interstitial 3d metals in Si, and were 0.43 eV (16%) from measured ones on average, and mostly too low.", "formation_energies": "They are VASP's, all raised by 0.03 eV, which is our DFT code's difference from it on single points at a charge of 0, each with its own elements. That is because VASP's PAW files here are lighter."}, "values": {"host_band_gap_in_HSE06_eV": 1.36, "stable_charges": [2, 0, -1, -2], "further_charges_may_be_stable": true, "transition_levels": [{"charges": "+2/0", "above_valence_band_eV": 0.53, "below_conduction_band_eV": 0.83}, {"charges": "0/-1", "above_valence_band_eV": 0.76, "below_conduction_band_eV": 0.59}, {"charges": "-1/-2", "above_valence_band_eV": 0.85, "below_conduction_band_eV": 0.5}], "formation_energy_with_fermi_level_at_valence_band_top_eV": {"+2": 1.12, "+1": 1.65, "0": 2.17, "-1": 2.94, "-2": 3.79}, "formation_energy_with_fermi_level_in_mid_gap_eV": 2.17, "growth_for_these_energies": {"favours_the_defect": "most", "chemical_potentials_from_elements_at_0_K_eV": {"Ru": -0.87}, "in_equilibrium_with": ["the phases into which the crystal would decompose, in its place", "elemental Ge", "solid Ru₂Ge₃ from the Materials Project"]}, "unpaired_electrons": {"+2": 0, "0": 0, "-1": 1, "-2": 0}, "capture_of_a_carrier": {"check_of_the_relaxation_energy": {"method": "r²SCAN+rVV10 in VASP, on its own structures, corrected for each cell's size", "in_the_first_supercell_at_one_k_point_eV": 0.26, "in_96_atoms_with_four_k_points_eV": 0.4}, "doubt": "In r²SCAN+rVV10 a larger supercell with four k-points makes the relaxation energy 54% higher. Neither cell's value is known to be right. This capture's own is the first cell's, so it and the distance, Huang–Rhys factor, barrier and emission that go with it can't be trusted. The zero-phonon line doesn't depend on it.", "charge_before": -1, "captures": "hole", "zero_phonon_line_eV": 0.76, "relaxation_energy_eV": 0.26, "huang_rhys_factor": null, "classical_barrier_to_nonradiative_capture_eV": null, "emission_peak_if_radiative_eV": null, "emission_width_at_300_K_eV": null}}, "bader_charges": {"method": "Bader's partition of r²SCAN+rVV10's density in our DFT code, on VASP's structures and spins, in units of e. They are usually much smaller than formal charges.", "by_the_cell's_charge": {"+2": {"guest": 0.03, "nearest_neighbours": [{"element": "Ge", "count": 3, "mean_charge": 0.76, "in_the_perfect_crystal": 0.69}, {"element": "Se", "count": 3, "mean_charge": -0.61, "in_the_perfect_crystal": -0.69}]}, "0": {"guest": -0.13, "nearest_neighbours": [{"element": "Ge", "count": 4, "mean_charge": 0.65, "in_the_perfect_crystal": 0.69}, {"element": "Se", "count": 3, "mean_charge": -0.64, "in_the_perfect_crystal": -0.69}]}, "−1": {"guest": -0.11, "nearest_neighbours": [{"element": "Ge", "count": 3, "mean_charge": 0.6, "in_the_perfect_crystal": 0.69}, {"element": "Se", "count": 3, "mean_charge": -0.67, "in_the_perfect_crystal": -0.69}]}, "−2": {"guest": -0.19, "nearest_neighbours": [{"element": "Ge", "count": 3, "mean_charge": 0.54, "in_the_perfect_crystal": 0.69}, {"element": "Se", "count": 3, "mean_charge": -0.68, "in_the_perfect_crystal": -0.69}]}}}, "second_code": {"method": "Our DFT code repeated the stable states in r²SCAN+rVV10 as single points on VASP's structures and spins, with its own PAW files and its own energies of the elements. It then searched each for a lower electronic state, with the spin free and the atoms held. The structures, the band edges, any change in a larger supercell and any hydrogen-like estimate are taken from the first calculation, so those aren't checked.", "levels_above_valence_band": {"(+2/0)": {"VASP_eV": 0.53, "dft_eV": 0.54, "difference_as_percent_of_the_gap": 0.8}, "(0/−1)": {"VASP_eV": 0.76, "dft_eV": 0.78, "difference_as_percent_of_the_gap": 1.3}, "(−1/−2)": {"VASP_eV": 0.85, "dft_eV": 0.88, "difference_as_percent_of_the_gap": 1.6}}, "formation_energy_from_the_elements_in_mid_gap": {"VASP_eV": 1.28, "dft_eV": 1.3, "difference_as_percent": 2.3}, "search_by_charge": {"+2": "It found no state more than 0.05 eV lower.", "0": "It found no state more than 0.05 eV lower.", "−1": "It found no state more than 0.05 eV lower.", "−2": "It found no state more than 0.05 eV lower."}}, "g0w0": {"method": "Our DFT code ran G₀W₀ from r²SCAN, without spin–orbit coupling, on the host's own cell, with a k-mesh of 4×3×2, and on the defect's closed shells, with the supercell's 48 sites and one k-point. A closed shell's quasiparticle gives the level with the atoms held, and our own code corrects that for the cell's size, taking its charge as a point. VASP's energy of the relaxation that follows is added where an electron leaves, and subtracted where one arrives. A level that takes several electrons at once is the mean of its steps. These levels weren't converged in the cell's size or checked against measurements, and a d or f level can depend strongly on the functional from which G₀W₀ starts.", "host's_gap_eV": 1.49, "levels": {"(+2/0)": {"r²SCAN+rVV10's_level_as_percent_of_HSE06's_gap": 39, "G₀W₀'s_level_above_its_valence_band_eV": 0.62, "as_percent_of_its_gap": 41, "steps": [{"from_charge": 2, "to_charge": 1, "G₀W₀'s_level_with_the_atoms_held_eV": 1.06, "r²SCAN+rVV10's_relaxation_energy_eV": 0.43}, {"from_charge": 0, "to_charge": 1, "G₀W₀'s_level_with_the_atoms_held_eV": 0.37, "r²SCAN+rVV10's_relaxation_energy_eV": 0.28, "change_in_a_larger_supercell_eV": -0.06}]}, "(0/−1)": {"r²SCAN+rVV10's_level_as_percent_of_HSE06's_gap": 56, "G₀W₀'s_level_above_its_valence_band_eV": 0.92, "as_percent_of_its_gap": 61, "steps": [{"from_charge": 0, "to_charge": -1, "G₀W₀'s_level_with_the_atoms_held_eV": 1.55, "r²SCAN+rVV10's_relaxation_energy_eV": 0.86, "doubt": "Relaxed from its copy nearest the initial structure, the final state lies 0.16 eV higher in this supercell, so the relaxation energy is unsure by at least that difference.", "change_in_a_larger_supercell_eV": 0.23}]}, "(−1/−2)": {"r²SCAN+rVV10's_level_as_percent_of_HSE06's_gap": 63, "G₀W₀'s_level_above_its_valence_band_eV": 0.99, "as_percent_of_its_gap": 66, "steps": [{"from_charge": -2, "to_charge": -1, "G₀W₀'s_level_with_the_atoms_held_eV": 0.72, "r²SCAN+rVV10's_relaxation_energy_eV": 0.24, "change_in_a_larger_supercell_eV": 0.03}]}}}}, "HSE06": {"method": {"name": "HSE06 supercell at one k-point, with the atoms relaxed from where r²SCAN+rVV10 left them after a search in PBEsol, and corrected for its size, with r²SCAN+rVV10's changes of energy in a larger supercell of 96 atoms at four k-points", "program": "Our DFT code, after the semilocal runs in VASP 6.6.1, with our own scripts for the search, the relaxations and the size correction", "known_error": "As it's run here, against 9 measured levels of interstitials (all in Si or Ge), this method was 0.13 eV off on average, or 12% of the gap (28% at worst), where guessing mid-gap is 26% off. Any that it didn't find in the gap (2) count as at its edge. That missed our pass mark, since it lacked over a fifth of the levels. It gave no value for 1 more. As it's run here, against 33 measured levels of 4d and 5d metals on a site (21 in Si or Ge), this method was 0.12 eV off on average, or 10% of the gap (32% at worst), and mostly too high, where guessing mid-gap is 26% off. Any that it didn't find in the gap (6) count as at its edge. That passed our mark. The tests of the method as it's run here weren't blind: the calculation, and our rules for which values count, were refined after results on those cases had been seen, though nothing was fitted to them."}, "values": {"host_band_gap_eV": 1.37, "stable_charges": [2, 0, -1, -2], "further_charges_may_be_stable": true, "transition_levels": [{"charges": "+2/0", "above_valence_band_eV": 0.65, "below_conduction_band_eV": 0.72}, {"charges": "0/-1", "above_valence_band_eV": 0.86, "below_conduction_band_eV": 0.51}, {"charges": "-1/-2", "above_valence_band_eV": 0.94, "below_conduction_band_eV": 0.43}]}}, "DD-RSH-CAM": {"method": {"name": "DD-RSH-CAM supercell at one k-point, with the atoms relaxed from where r²SCAN+rVV10 left them after a search in PBEsol, and corrected for its size, with r²SCAN+rVV10's changes of energy in a larger supercell of 96 atoms at four k-points", "program": "Our DFT code, after the semilocal runs in VASP 6.6.1, with our own scripts for the search, the relaxations and the size correction", "known_error": "As it's run here, against 9 measured levels of interstitials (all in Si or Ge), this method was 0.23 eV off on average, or 20% of the gap (54% at worst), and mostly too high, where guessing mid-gap is 26% off. Any that it didn't find in the gap (2) count as at its edge. That missed our pass mark, since it lacked over a fifth of the levels. It gave no value for 1 more. As it's run here, against 31 measured levels of 4d and 5d metals on a site (21 in Si or Ge), this method was 0.17 eV off on average, or 13% of the gap (32% at worst), and mostly too high, where guessing mid-gap is 25% off. Any that it didn't find in the gap (6) count as at its edge. That passed our mark. It gave no value for 2 more. The tests of the method as it's run here weren't blind: the calculation, and our rules for which values count, were refined after results on those cases had been seen, though nothing was fitted to them."}, "values": {"host_band_gap_eV": 1.31, "stable_charges": [2, 1, 0, -1, -2], "further_charges_may_be_stable": true, "transition_levels": [{"charges": "+2/+1", "above_valence_band_eV": 0.64, "below_conduction_band_eV": 0.66}, {"charges": "+1/0", "above_valence_band_eV": 0.66, "below_conduction_band_eV": 0.65}, {"charges": "0/-1", "above_valence_band_eV": 0.84, "below_conduction_band_eV": 0.46}, {"charges": "-1/-2", "above_valence_band_eV": 0.95, "below_conduction_band_eV": 0.35}]}}}, "formation_energy_from_the_elements_in_mid_gap": {"about": "The guest comes from its element at 0 K, and any atom that it replaces returns to its own, so no compound limits their chemical potentials. The Fermi level is in the middle of HSE06's gap, and each method has its own lowest charge there. The elements have r²SCAN's structures and magnetic orders in each method, but for weak moments and moves worth under 0.05 eV, and any change that r²SCAN found in a larger supercell is added in each. Unless it's noted otherwise, the r²SCAN and rev-vdW-DF2 values are VASP's, shifted by our DFT code's difference from it on single points in r²SCAN. The HSE06 value comes from the same code and supercells as its levels, with no dispersion forces. The rev-vdW-DF2 value comes from single points in VASP on r²SCAN's structures and spins, at each charge within 0.5 eV of the lowest in r²SCAN. HSE06's and rev-vdW-DF2's formation energies haven't been checked against measurements. HSE06's value rests on elemental Ru, and a hybrid is poorly suited to a metal with partly filled d bands.", "r²SCAN+rVV10": {"program": "VASP, shifted towards our DFT code", "charge": 0, "energy_eV": 1.3}, "HSE06": {"program": "our DFT code", "charge": 0, "energy_eV": 0.91, "by_charge_with_fermi_level_at_valence_band_top_eV": {"+2": -0.38, "0": 0.91, "−1": 1.77, "−2": 2.7}}, "rev-vdW-DF2": {"program": "VASP, shifted towards our DFT code", "charge": 0, "energy_eV": 1.36}, "agreement": {"on_the_sign": "they agree", "spread_eV": 0.45, "spread_as_percent_of_the_mean_size": 38}}, "explaining_quantities": {"about": "These are for the first supercell, and the charges that came out stable, except those whose energy is only an estimate. Each functional relaxes from the last one's structure, and stops once it's predicted to gain under 8 meV more (16 in r²SCAN, after its first step), so distances may be a few hundredths of an Å off its own minimum, or still the last one's. One k-point can split bonds that should be equal, by as much as 6% for a soft centre in a narrow gap, and so a splitting of that size doesn't show a real distortion. A guest's move off its site may be false too. Orbitals are Kohn–Sham ones at the supercell's one k-point, which misses the band edges, and count from that functional's own valence-band top with no correction for the cell's charge, so they aren't transition levels. The nearest atoms needn't all be bonded.", "host_band_edges_on_r²SCAN+rVV10's_structure_with_the_mean_potentials_aligned": {"r²SCAN+rVV10": {"valence_band_top_eV": 0.0, "conduction_band_bottom_eV": 1.02}, "HSE06": {"valence_band_top_eV": -0.15, "conduction_band_bottom_eV": 1.21}}, "host_static_permittivity_in_r²SCAN_principal_values": [16.9, 17.6, 22.3], "r²SCAN+rVV10": {"moments_and_shares": "within VASP's atomic spheres", "by_charge": {"+2": {"nearest_atoms_Å": {"Ge": [2.4, 2.41], "Se": [2.55, 2.61, 2.65]}, "largest_move_of_a_host_atom_Å": 0.84, "the_cell's_moment_μB": 0, "highest_filled_orbital": {"eV": -0.29, "percent_on_the_guest": 3}, "lowest_empty_orbital": {"eV": 1.0, "percent_on_the_guest": 39}}, "0": {"nearest_atoms_Å": {"Ge": [2.45], "Se": [2.56, 2.59, 2.73]}, "largest_move_of_a_host_atom_Å": 0.78, "the_cell's_moment_μB": 0, "highest_filled_orbital": {"eV": 0.26, "percent_on_the_guest": 31}, "lowest_empty_orbital": {"eV": 1.16, "percent_on_the_guest": 29}}, "-1": {"nearest_atoms_Å": {"Se": [2.48, 2.65, 2.67]}, "largest_move_of_a_host_atom_Å": 1.17, "the_cell's_moment_μB": 1, "moment_on_the_guest_μB": 0.3, "highest_filled_orbital": {"eV": 0.09, "percent_on_the_guest": 23}, "lowest_empty_orbital": {"eV": 0.69, "percent_on_the_guest": 34}}, "-2": {"nearest_atoms_Å": {"Se": [2.45, 2.64, 2.74]}, "largest_move_of_a_host_atom_Å": 1.22, "the_cell's_moment_μB": 0, "highest_filled_orbital": {"eV": 0.26, "percent_on_the_guest": 30}, "lowest_empty_orbital": {"eV": 1.31, "percent_on_the_guest": 7}}}}, "HSE06": {"moments_and_shares": "Hirshfeld's and Voronoi's, in our DFT code", "by_charge": {"+2": {"nearest_atoms_Å": {"Ge": [2.4, 2.42], "Se": [2.54, 2.57, 2.61]}, "largest_move_of_a_host_atom_Å": 0.8, "the_cell's_moment_μB": 0, "highest_filled_orbital": {"eV": -0.3, "percent_on_the_guest": 2}, "lowest_empty_orbital": {"eV": 1.49, "percent_on_the_guest": 21}}, "0": {"nearest_atoms_Å": {"Ge": [2.45], "Se": [2.53, 2.57]}, "largest_move_of_a_host_atom_Å": 0.73, "the_cell's_moment_μB": 0, "highest_filled_orbital": {"eV": 0.3, "percent_on_the_guest": 19}, "lowest_empty_orbital": {"eV": 1.63, "percent_on_the_guest": 13}}, "-1": {"nearest_atoms_Å": {"Se": [2.47, 2.62, 2.65]}, "largest_move_of_a_host_atom_Å": 1.17, "the_cell's_moment_μB": 1, "moment_on_the_guest_μB": 0.29, "highest_filled_orbital": {"eV": 0.13, "percent_on_the_guest": 13}, "lowest_empty_orbital": {"eV": 1.15, "percent_on_the_guest": 20}}, "-2": {"nearest_atoms_Å": {"Se": [2.44, 2.61, 2.71]}, "largest_move_of_a_host_atom_Å": 1.25, "the_cell's_moment_μB": 0, "highest_filled_orbital": {"eV": 0.28}, "lowest_empty_orbital": {"eV": 1.69, "percent_on_the_guest": 3}}}}, "DD-RSH-CAM": {"moments_and_shares": "Hirshfeld's and Voronoi's, in our DFT code", "by_charge": {"+2": {"nearest_atoms_Å": {"Ge": [2.41, 2.43], "Se": [2.54, 2.57, 2.61]}, "largest_move_of_a_host_atom_Å": 0.81, "the_cell's_moment_μB": 0, "highest_filled_orbital": {"percent_on_the_guest": 1}, "lowest_empty_orbital": {"eV": 1.5}}, "+1": {"nearest_atoms_Å": {"Ge": [2.42, 2.44], "Se": [2.54, 2.54]}, "largest_move_of_a_host_atom_Å": 0.66, "the_cell's_moment_μB": 1, "moment_on_the_guest_μB": 0.41, "highest_filled_orbital": {"eV": 0.18, "percent_on_the_guest": 16}, "lowest_empty_orbital": {"eV": 1.22}}, "0": {"nearest_atoms_Å": {"Ge": [2.45], "Se": [2.53, 2.56, 2.68]}, "largest_move_of_a_host_atom_Å": 0.74, "the_cell's_moment_μB": 0, "highest_filled_orbital": {"eV": 0.3, "percent_on_the_guest": 18}, "lowest_empty_orbital": {"eV": 1.62, "percent_on_the_guest": 10}}, "-1": {"nearest_atoms_Å": {"Se": [2.47, 2.62, 2.65]}, "largest_move_of_a_host_atom_Å": 1.17, "the_cell's_moment_μB": 1, "moment_on_the_guest_μB": 0.34, "highest_filled_orbital": {"eV": 0.12, "percent_on_the_guest": 12}, "lowest_empty_orbital": {"eV": 1.16, "percent_on_the_guest": 18}}, "-2": {"nearest_atoms_Å": {"Se": [2.44, 2.61, 2.71]}, "largest_move_of_a_host_atom_Å": 1.23, "the_cell's_moment_μB": 0, "highest_filled_orbital": {"eV": 0.29, "percent_on_the_guest": 16}, "lowest_empty_orbital": {"eV": 1.65, "percent_on_the_guest": 3}}}}}, "structure": {"host": {"relaxed_in": "r²SCAN+rVV10", "relaxed_by": "our DFT code", "cell": {"a": 10.967, "b": 3.797, "c": 4.549}, "sites": [["Ge", "4c", 0.1245, 0.25, 0.1161], ["Se", "4c", 0.3517, 0.25, 0.9891]], "starting_structure": "a measured one from the Crystallography Open Database"}, "defect_in_r²SCAN+rVV10": {"supercell_vectors_Å": [[0.0, -3.797, -9.098], [0.0, -11.391, 0.0], [-10.967, 0.0, -4.549]], "the_16_nearest_atoms_from_the_guest_by_charge_Å": {"+2": [["Ge", -1.46, 0.01, 1.84], ["Ge", 1.67, -1.7, 0.32], ["Ge", 1.68, 1.68, 0.35], ["Se", -1.5, -1.75, -1.1], ["Se", -1.52, 1.85, -1.04], ["Se", 2.18, 0.04, -1.5], ["Ge", -1.05, 0.08, -2.8], ["Se", 1.74, -0.04, 3.56], ["Se", -3.83, -0.02, 1.14], ["Se", -1.57, 1.92, 3.38], ["Se", -1.55, -1.88, 3.42], ["Ge", -1.22, -3.72, 1.64], ["Se", 1.78, -3.78, -1.0], ["Se", 1.86, 3.75, -0.99], ["Ge", -1.23, 3.83, 1.68], ["Se", 3.89, -1.85, 1.23]], "0": [["Ge", -1.5, 0.1, 1.84], ["Ge", 1.69, 1.66, 0.33], ["Ge", 1.08, -1.95, 1.01], ["Se", 2.08, 0.05, -1.49], ["Se", -1.53, -1.82, -1.02], ["Ge", -0.86, 0.11, -2.55], ["Se", -1.61, 1.97, -0.99], ["Se", 1.71, -0.04, 3.63], ["Se", -3.88, 0.02, 1.15], ["Se", -1.65, -1.82, 3.43], ["Se", 1.63, -3.78, -0.95], ["Se", 3.68, -1.79, 1.2], ["Ge", 1.53, 1.77, -3.58], ["Ge", -1.28, -3.7, 1.73], ["Se", 1.79, 3.77, -0.96], ["Se", -1.68, 1.96, 3.46]], "-1": [["Ge", 1.16, 1.55, -1.35], ["Ge", 1.23, -1.87, -0.78], ["Ge", -1.54, 0.05, -1.8], ["Se", 1.8, 0.32, 1.68], ["Se", -1.64, -1.62, 1.31], ["Se", -1.45, 1.9, 1.2], ["Ge", -1.47, 0.16, 3.13], ["Se", 1.87, 0.32, -3.5], ["Se", -3.9, 0.18, -1.04], ["Se", 1.68, -3.5, 1.11], ["Ge", 1.46, -1.49, 3.53], ["Ge", -0.21, 3.66, -1.96], ["Se", -1.45, 1.92, -3.43], ["Se", -1.74, -1.75, -3.43], ["Se", 3.73, -1.65, -1.21], ["Ge", -1.34, -3.65, -1.77]], "-2": [["Ge", 1.16, 1.51, -1.38], ["Ge", -1.55, 0.06, -1.78], ["Ge", 1.02, -1.91, -0.95], ["Se", 1.8, 0.3, 1.64], ["Se", -1.64, -1.58, 1.32], ["Se", -1.48, 1.96, 1.2], ["Ge", -1.49, 0.21, 3.13], ["Se", 1.66, -3.47, 1.15], ["Se", 1.9, 0.32, -3.53], ["Se", -3.91, 0.21, -1.02], ["Ge", 1.47, -1.48, 3.5], ["Ge", -0.17, 3.64, -1.96], ["Se", -1.46, 1.93, -3.42], ["Se", 3.72, -1.62, -1.18], ["Se", -1.81, -1.73, -3.41], ["Ge", -1.4, -3.64, -1.75]]}}}, "notes": {"on all the methods": ["Charges from +2 to −2 were calculated, in a supercell of 48 atoms whose images lie 9.9 Å apart. There, at one mean-value k-point, away from Γ, VASP relaxed 102 defect structures with PBEsol, and then, with r²SCAN+rVV10, the best at each charge that the defect held. A relaxation stops, often at its first step in the second functional, once it is predicted to gain under 4 meV more in the first or 8 meV in the second (16 after its first step), and that gain is counted. One that runs out of steps may have up to 50 meV left. The size correction (after Kumagai and Oba) uses a static permittivity of 17 to 22 by axis. Of the structures in PBEsol, 60 began from random places, at charges of +2, +1, 0, −1 and −2, and 13 of these came to no usable end. Where PBEsol left other forms near the best there, the lowest few were relaxed in r²SCAN+rVV10 too. Last, five in PBEsol began from the best structure of a nearby charge. That stage, with its finds carried to nearby charges, lowered the first supercell's own state by 0.46 eV at −1 and 1.06 eV at −2. Since the first supercell's size can decide between close structures, eight more of them, at charges of +2, +1, 0 and −1, were relaxed in r²SCAN+rVV10 in a larger one too. No clearly lower state came of that.", "Only its likeliest places and some random ones were calculated, so a lower one may have been missed.", "A guest that takes a host atom's site, and leaves that atom between the others, can count as this defect too, but the search often misses such forms. The values aren't compared with those of the two as separate defects, which may cost less.", "Only the nearest neighbours are listed, so longer bonds may be left out.", "Every value leaves out spin–orbit coupling, which in r²SCAN+rVV10 narrows the host's gap by 0.02 eV (2%).", "The host was relaxed with its symmetry kept. On a coarser k-mesh that both codes took, VASP's gap with the supercell's PAW files differs from our DFT code's in HSE06 by −0.004 eV (−0.3%), and in DD-RSH-CAM by +0.037 eV (+2.8%).", "DD-RSH-CAM's share of exact exchange comes from the electronic permittivity in r²SCAN, and wasn't made self-consistent. Fitted to the screening in the random-phase approximation on r²SCAN's bands, its inverse range is 1.23 Å⁻¹.", "The search can still miss a lower structure. In 91 settled defects of a random sample, twelve further random starting structures at each charge that they held lowered the least energy at some Fermi level by over 0.1 eV in 11, in r²SCAN's first supercell. The median of those falls was 0.4 eV (17% of the gap), and the largest 1.9 eV. Counting unstable charges too, 27 of 424 states fell by over 0.1 eV. This record's values include no such further random structures.", "At a charge of −1, the stage with random starts replaced the search's earlier state, for a gain of under 0.5 eV. That earlier state may not have gone on to any larger supercell or hybrid, where it could be the lower. ", "To scale any error here, 0.1 eV is 7.4% of this crystal's gap in HSE06. The tests and other runs of ours that the methods' notes cite mostly used earlier builds of the programs."], "on r²SCAN+rVV10": ["Aligned by the mean electrostatic potential, HSE06's valence-band top lies 0.15 eV below r²SCAN+rVV10's, and its conduction-band bottom 0.19 eV above r²SCAN+rVV10's, whose gap is 1.02 eV with the supercell's settings. Unless it is said below, a deep level stays put while those edges move, so its depth changes by that edge's shift.", "With r²SCAN+rVV10, VASP also relaxed the states that are stable or nearly so in a larger supercell, of 96 atoms whose images lie 14.2 Å apart, and corrected them likewise. That changed their energies by +0.07 eV at +2, +0.07 eV at +1, +0.01 eV at 0, +0.24 eV at −1 and +0.26 eV at −2. In that cell they and the perfect crystal were last relaxed with four k-points in place of one, which by itself changed their energies by up to 0.06 eV. The results include those changes, while the structures and the relaxation that follows a capture are the first cell's. Any other charge takes the change of the nearest one that was repeated. Counting from the valence-band top, the first cell alone gave (+2/+1) at 0.53 eV; (+1/−1) at 0.56 eV; (−1/−2) at 0.83 eV. A still larger cell might move (0/−1) and the formation energy by up to as much again, either way.", "The level (+2/0) takes more than one electron at once, but there the charge +1 lies 0.00 eV higher, so near that a negative U isn't shown.", "These energies put the crystal 12 meV per atom above its competing phases of other formulas, which is within the functional's error, so it is taken as level with them, which narrows the chemical potentials' range or fixes them. From its element at 0 K, whatever else that would form, it costs 0.87 eV less.", "At a charge of −1 the defect can capture a hole from the valence-band top, which frees 0.76 eV. The atoms then move, by 15.5 amu^½ Å in mass-weighted distance, and give 0.26 eV to phonons. Of that relaxation, 0.04 eV is the correction for the cell's size, mostly for the ions' polarisation beyond it. The motion and its forces are only those within the cell. By the forces that set off that motion, the phonons' mean energy is 17 meV. Any error in HSE06's gap passes into these energies. This isn't the light of a transition within Ru's own d or f shells, which wasn't calculated. In our tests of an earlier version of this method in GaN, emission peaks were 0.15 to 0.9 eV too low, or 4 to 26% of its gap. In r²SCAN+rVV10 a larger supercell with four k-points makes the relaxation energy 54% higher. Neither cell's value is known to be right. This capture's own is the first cell's, so it and the distance, Huang–Rhys factor, barrier and emission that go with it can't be trusted. The zero-phonon line doesn't depend on it.", "At a charge of +2 and +1 at least one starting structure didn't settle, or moved atoms too far out for this cell, and is left out. Where Ru has a partly filled d or f shell, its levels are less sure, since r²SCAN misplaces such a shell. The search stops at a charge of +2, though the defect may have more electrons to lose. So a level may be missing, and the formation energy too high where the Fermi level is low. Runs beyond it were made, but some didn't settle or moved atoms too far out for this cell.", "The charge −1 is stable by only 0.05 eV, which is within this method's error, so it may not be stable at all.", "The chemical potentials rest on energies at 0 K in r²SCAN+rVV10, by our DFT code, of the elements, the host and any competing phases, each relaxed within its symmetry and searched for lower magnetic states in small cells. Those phases were picked from lists of known and predicted crystals by earlier calculations and learned potentials' estimates, so one may have been missed. Unmeasured cells that seem to be only the host with a little of the guest weren't counted."], "on HSE06": ["Our DFT code then relaxed the perfect cell and five of the defect's structures in HSE06, on the same lattice but without dispersion forces. The perfect cell's atoms moved by up to 0.01 Å, which gained 0.01 eV, and the defect's structures were given the same moves beforehand. The valence-band top and the gap of 1.37 eV are HSE06's by our DFT code for the crystal's own cell, whose atoms were relaxed likewise, but on a k-mesh and with its symmetry kept. That widened the gap by 0.01 eV.", "At each structure's end our DFT code searched for a lower electronic state, with the net spin free. The atoms were held in that search, so it can miss a state that is lower only once they have moved. For the states that count it found none more than 0.03 eV lower.", "With r²SCAN+rVV10, VASP also relaxed the states that are stable or nearly so in a larger supercell, of 96 atoms whose images lie 14.2 Å apart, and corrected them likewise. That changed their energies by +0.07 eV at +2, +0.07 eV at +1, +0.01 eV at 0, +0.24 eV at −1 and +0.26 eV at −2. In that cell they and the perfect crystal were last relaxed with four k-points in place of one, which by itself changed their energies by up to 0.06 eV. HSE06 wasn't run in that cell, and its energies at those charges are given the same changes. A still larger cell might move a level by up to as much again, either way. Any other charge takes the change of the nearest one that was repeated.", "As the Fermi level rises through the gap, the defect's charge goes from +2 to 0, then −1, then −2. (+2/0) lies 0.65 eV above the valence-band top and 0.72 eV below the conduction-band bottom. It takes more than one electron at once, but there the charge +1 lies 0.01 eV higher, so near that a negative U isn't shown. (0/−1) lies 0.86 eV above the valence-band top and 0.51 eV below the conduction-band bottom. (−1/−2) lies 0.94 eV above the valence-band top and 0.43 eV below the conduction-band bottom.", "Counting from the valence-band top, the study from r²SCAN+rVV10's energies, in HSE06's gap of 1.36 eV on r²SCAN's structure, has (+2/0) at 0.53 eV; (0/−1) at 0.76 eV; (−1/−2) at 0.85 eV.", "The defect's own relaxation in HSE06 gained 0.04 eV at +2, 0.04 eV at +1, 0.03 eV at 0, 0.03 eV at −1 and 0.04 eV at −2.", "The following capture's numbers are only for information, and aren't settled, since one of its two states isn't counted as stable. At a charge of +2 the defect can capture an electron from the conduction-band bottom, which frees 0.70 eV. The atoms then move, by 7.1 amu^½ Å in mass-weighted distance, and give 0.44 eV to phonons, so the emission peaks at 0.27 eV. By the forces that set off that motion, the phonons' mean energy is 12 meV, and so the Huang–Rhys factor is 35. That makes the band 0.17 eV wide at half its height in the cold, and 0.36 eV at 300 K. The two states' parabolas cross 0.04 eV up, which is the classical barrier to capture without light. Any error in HSE06's gap passes into these energies. This capture is at the level (+2/+1), 0.66 eV above the valence-band top and 0.70 eV below the conduction-band bottom. That isn't among the levels above, since the state at a charge of +1 misses being stable by 0.01 eV where it comes nearest.", "At a charge of +2 and +1 at least one starting structure didn't settle, or moved atoms too far out for this cell, and is left out. Where Ru has a partly filled d or f shell, its levels are less sure, since its starting structures and spins come from semilocal functionals, and a hybrid too can misplace such a shell. The search stops at a charge of +2, though the defect may have more electrons to lose. So a level may be missing where the Fermi level is low. Runs beyond it were made, but some didn't settle or moved atoms too far out for this cell.", "The charge −1 is stable by only 0.04 eV, which is within this method's error, so it may not be stable at all."], "on DD-RSH-CAM": ["Our DFT code then relaxed the perfect cell and five of the defect's structures in DD-RSH-CAM, on the same lattice but without dispersion forces. The perfect cell's atoms moved by up to 0.01 Å, which gained 0.01 eV, and the defect's structures were given the same moves beforehand. The valence-band top and the gap of 1.31 eV are DD-RSH-CAM's by our DFT code for the crystal's own cell, whose atoms were relaxed likewise, but on a k-mesh and with its symmetry kept. That hardly changed the gap. DD-RSH-CAM's share of exact exchange falls from 100% at short range to 8% at long range, which is the inverse of the crystal's electronic permittivity, and is half way between at 0.4 Å.", "At each structure's end our DFT code searched for a lower electronic state, with the net spin free. The atoms were held in that search, so it can miss a state that is lower only once they have moved. For the states that count it found none more than 0.03 eV lower.", "With r²SCAN+rVV10, VASP also relaxed the states that are stable or nearly so in a larger supercell, of 96 atoms whose images lie 14.2 Å apart, and corrected them likewise. That changed their energies by +0.07 eV at +2, +0.07 eV at +1, +0.01 eV at 0, +0.24 eV at −1 and +0.26 eV at −2. In that cell they and the perfect crystal were last relaxed with four k-points in place of one, which by itself changed their energies by up to 0.06 eV. DD-RSH-CAM wasn't run in that cell, and its energies at those charges are given the same changes. A still larger cell might move a level by up to as much again, either way. Any other charge takes the change of the nearest one that was repeated.", "As the Fermi level rises through the gap, the defect's charge goes from +2 to +1, then 0, then −1, then −2. (+2/+1) lies 0.64 eV above the valence-band top and 0.66 eV below the conduction-band bottom. (+1/0) lies 0.66 eV above the valence-band top and 0.65 eV below the conduction-band bottom. (0/−1) lies 0.84 eV above the valence-band top and 0.46 eV below the conduction-band bottom. (−1/−2) lies 0.95 eV above the valence-band top and 0.35 eV below the conduction-band bottom.", "Counting from the valence-band top, the study from r²SCAN+rVV10's energies, in HSE06's gap of 1.4 eV, has (+2/0) at 0.53 eV; (0/−1) at 0.76 eV; (−1/−2) at 0.85 eV. That puts (+2/0) 0.83 eV, (0/−1) 0.59 eV and (−1/−2) 0.50 eV below HSE06's conduction-band bottom.", "The defect's own relaxation in DD-RSH-CAM gained 0.04 eV at +2, 0.03 eV at +1, 0.03 eV at 0, 0.03 eV at −1 and 0.03 eV at −2.", "At a charge of 0 the defect can capture a hole from the valence-band top, which frees 0.66 eV. The atoms then move, by 5.2 amu^½ Å in mass-weighted distance, and give 0.29 eV to phonons, so the emission peaks at 0.37 eV. Of that relaxation, 0.04 eV is the correction for the cell's size, mostly for the ions' polarisation beyond it. The motion and its forces are only those within the cell. By the forces that set off that motion, the phonons' mean energy is 16 meV, and so the Huang–Rhys factor is 18. That makes the band 0.16 eV wide at half its height in the cold, and 0.29 eV at 300 K. The two states' parabolas cross 0.11 eV up, which is the classical barrier to capture without light. Any error in DD-RSH-CAM's gap passes into these energies. Stiff modes rule the phonons' mean energy, so the Huang–Rhys factor is a lower bound. This isn't the light of a transition within Ru's own d or f shells, which wasn't calculated. This hybrid's light, as it's calculated here, wasn't checked against measurement.", "At a charge of +2 and +1 at least one starting structure didn't settle, or moved atoms too far out for this cell, and is left out. Where Ru has a partly filled d or f shell, its levels are less sure, since its starting structures and spins come from semilocal functionals, and a hybrid too can misplace such a shell. The search stops at a charge of +2, though the defect may have more electrons to lose. So a level may be missing where the Fermi level is low. Runs beyond it were made, but some didn't settle or moved atoms too far out for this cell.", "The charges +1, 0 and −1 are stable by 0.09 eV at most, which is within this method's error, so they may not all be stable."]}, "run_times": ["HSE06 single point, with a search for lower states, in our DFT code, 2 runs (48 to 49 atoms): 456 to 697 s each on 8 vCPUs (Intel Xeon).", "HSE06 relaxation, with a search for lower states, in our DFT code, 6 runs (48 to 49 atoms): 280 to 1,346 s each on 8 vCPUs (AMD EPYC, Intel Xeon).", "HSE06 band edges of the host in our DFT code, 2 runs (8 atoms): 19 to 24 s each on 16 vCPUs (Intel Xeon).", "HSE06 relaxation of the host's own cell in our DFT code (8 atoms): 38 s on 8 vCPUs (Intel Xeon).", "DD-RSH-CAM single point, with a search for lower states, in our DFT code, 2 runs (48 to 49 atoms): 452 to 751 s each on 8 vCPUs (Intel Xeon).", "DD-RSH-CAM relaxation, with a search for lower states, in our DFT code, 6 runs (48 to 49 atoms): 173 to 2,192 s each on 8 vCPUs (AMD EPYC, Intel Xeon).", "DD-RSH-CAM band edges of the host in our DFT code, 2 runs (8 atoms): 24 to 37 s each on 16 vCPUs (Intel Xeon).", "DD-RSH-CAM relaxation of the host's own cell in our DFT code (8 atoms): 96 s on 8 vCPUs (Intel Xeon).", "HSE06 single point of a reference in our DFT code (2 atoms): 35 s on 8 vCPUs (AMD EPYC).", "r²SCAN+rVV10 single point, with a search for lower states, in our DFT code, 5 runs (48 to 49 atoms): 36 to 218 s each on 8 vCPUs (AMD EPYC, Intel Xeon).", "r²SCAN+rVV10 single point of a reference in our DFT code (2 atoms): 4 s on 8 vCPUs (AMD EPYC).", "G₀W₀ of the host in our DFT code (8 atoms): 31 s on 16 vCPUs (Intel Xeon).", "G₀W₀ of a doped supercell in our DFT code, 3 runs (49 atoms): 67 to 174 s each on 16 vCPUs (Intel Xeon)."]}